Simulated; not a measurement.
{"molecule": "Co(SiH3)(CO)", "what": "The cross section and rate for the ionisation of carbonyl(silyl)cobalt by electrons, with its polarisability, in the gas", "formula": "CH3CoOSi", "ligands": {"SiH3": "silyl", "CO": "carbonyl"}, "about": "Each species is calculated as one molecule in vacuum, in its lowest form found. Molecules are chosen to fill series, and some have never been made.", "series": ["The ions of M(SiH3)(CO), in the gas", "The ions of Co(CO)X, in the gas", "The ions of Co(SiH3)(CO)ₙ, in the gas"], "method": {"structure": "The lowest form found of the neutral, a triplet, from starts that the learned potential OrbMol-v2 proposed. It was relaxed in ωB97X-D3(BJ), in PySCF.", "cross_section": "The binary-encounter-Bethe (BEB) model of Kim and Rudd (Phys. Rev. A 50, 3954), a formula with no fitted constant, on the binding and kinetic energies of Hartree–Fock orbitals from PySCF 2.15.1. Those are in def2-TZVP. The level with the largest share (97%) of the orbital that ωB97X-D3(BJ)'s ion lacks is moved to ωB97M-V's vertical ionisation energy, as is any that lies above that, and the others keep Hartree–Fock's energies, which are often too deep. The rates depend strongly on those levels, so they're rougher than the peak. It's the total over all the ions that a collision gives, but leaves out excitation followed by autoionisation. Orbitals of like energies are listed together. Atoms beyond Ne have that basis uncontracted, and SBKJC core potentials, after Huo and Kim (Chem. Phys. Lett. 319, 576). Ionisation from those cores is left out.", "on_G₀W₀'s_levels": "The same sum, on ωB97X-D3(BJ)'s orbitals in that basis, with their binding energies from PySCF's G₀W₀ (density-fitted, by analytic continuation), and with no level moved. Each estimates a band of the photoelectron spectrum, without spin–orbit coupling, though beyond about 20 eV a real band often breaks up into satellites. Levels that DFT puts deeper than 40 eV only keep DFT's energies, and are marked so. A level's make-up is Löwdin's, in the free atoms' orbitals. Each spin has levels of its own, which only roughly stand for the ion's multiplets.", "dipole_and_polarisability": "ωB97M-V without its VV10 term, in PySCF, with all electrons in x2c-TZVPPall and diffuse functions. The polarisability is the electronic part alone, from the dipole in small static fields."}, "checks_against_measurements": ["On 1 measured peak cross section of a transition metal's compound, BEB on Hartree–Fock's levels is off by 0.30 Å² (2.0%), but that is too few to judge. BEB on G₀W₀'s levels is off by 9.7%.", "The rates, and the cross sections away from the peak, aren't checked.", "On 23 measured first photoelectron bands of transition metals' compounds (mostly closed shells), G₀W₀ is off by a mean of 0.25 eV (2.6%) and at most 0.7 eV, which passes the limit of 5% that was set beforehand. Their deeper levels aren't checked.", "On 16 measured polarisabilities (of hydrides, halides, three metallocenes and OsO4), ωB97M-V is off by a mean of 0.31 Å³ (3.6%), which passes the limit of 6% that was set beforehand, as do its trends. It had no case like this one, so this counts as unchecked."], "doubts": ["Some of these results are doubtful; see the notes after them."], "vertical_ionisation_energy_eV": {"ωB97M-V": 8.64, "PBE0-D3(BJ)": 8.65, "r²SCAN-D4": 8.77, "B2GP-PLYP-D3(BJ)": 8.72, "CCSD(T)": 8.74}, "Hartree–Fock_orbitals_[binding_eV,kinetic_eV,electrons]": [[8.5, 15.2, 1, "moved to the ionisation energy"], [8.6, 15.3, 1], [10.6, 157.3, 2], [11.7, 17.8, 2], [11.8, 28.5, 2], [12.2, 200.3, 1], [14.0, 166.5, 1], [14.3, 201.5, 3], [15.7, 213.8, 1], [18.0, 12.4, 2], [18.4, 54.9, 2], [18.7, 43.7, 1], [18.8, 54.8, 2], [19.2, 75.2, 1], [23.1, 70.6, 2], [42.4, 78.3, 2], [75.6, 113.4, 3], [82.7, 115.1, 3], [119.2, 59.9, 1], [125.2, 60.5, 1], [310.6, 436.2, 2], [563.4, 794.4, 2]], "BEB_cross_section_Å²": {"10 eV": 0.387, "12 eV": 1.03, "15 eV": 2.5, "20 eV": 4.62, "30 eV": 7.77, "50 eV": 10.1, "70 eV": 10.5, "100 eV": 10.3, "200 eV": 8.43, "500 eV": 5.24, "1000 eV": 3.29}, "its_peak": {"eV": 72, "Å²": 10.5}, "BEB_rate_coefficient_for_Maxwellian_electrons_m³_per_s": {"kT = 2 eV": {"value": 5.4e-16, "with_the_methods'_highest_and_lowest_ionisation_energies": [5e-16, 5.4e-16]}, "kT = 3 eV": {"value": 3.5e-15, "with_the_methods'_highest_and_lowest_ionisation_energies": [3.3e-15, 3.5e-15]}, "kT = 5 eV": {"value": 1.8e-14, "with_the_methods'_highest_and_lowest_ionisation_energies": [1.8e-14, 1.8e-14]}, "kT = 10 eV": {"value": 8.3e-14, "with_the_methods'_highest_and_lowest_ionisation_energies": [8.1e-14, 8.3e-14]}}, "on_G₀W₀'s_levels": {"G₀W₀_levels_[binding_eV,kinetic_eV,electrons,make-up]": [[8.7, 18.2, 2, "60% Si 3p"], [8.9, 168.1, 2, "82% Co 3d"], [9.0, 205.5, 1, "100% Co 3d"], [10.4, 210.0, 1, "100% Co 3d"], [10.7, 80.6, 2, "41% H 1s, 32% Co 3d"], [10.7, 175.9, 1, "76% Co 3d"], [11.0, 131.2, 2, "61% Co 3d"], [11.3, 214.7, 1, "100% Co 3d"], [11.4, 23.0, 2, "54% H 1s, 38% Si 3p"], [16.4, 39.5, 1, "22% Si 3s, 21% H 1s"], [16.5, 43.3, 1, "26% C 2s, 24% C 2p"], [16.7, 17.3, 1, "42% Si 3s, 33% H 1s"], [16.8, 35.7, 1, "30% Si 3s, 22% H 1s"], [17.2, 55.2, 4, "67% O 2p, 29% C 2p"], [20.2, 69.7, 2, "50% O 2p, 22% C 2s"], [36.3, 79.4, 2, "57% O 2s"], [67.1, 113.6, 3, "100% Co 3p", "DFT's"], [70.1, 114.7, 3, "100% Co 3p", "DFT's"], [105.2, 59.8, 1, "98% Co 3s", "DFT's"], [108.0, 60.2, 1, "98% Co 3s", "DFT's"], [283.9, 435.4, 2, "99% C 1s", "DFT's"], [526.4, 793.7, 2, "100% O 1s", "DFT's"]], "BEB_cross_section_Å²": {"10 eV": 0.395, "12 eV": 1.27, "15 eV": 2.84, "20 eV": 5.2, "30 eV": 8.57, "50 eV": 11.2, "70 eV": 11.8, "100 eV": 11.6, "200 eV": 9.71, "500 eV": 6.11, "1000 eV": 3.84}, "its_peak": {"eV": 78, "Å²": 11.8}, "BEB_rate_coefficient_for_Maxwellian_electrons_m³_per_s": {"kT = 2 eV": 6e-16, "kT = 3 eV": 3.9e-15, "kT = 5 eV": 2.1e-14, "kT = 10 eV": 9.2e-14}, "agreement": "Its first level, at 8.72 eV, is within 1% of ωB97M-V's vertical ionisation energy without its spin–orbit shift. Its peak is 12% above that on Hartree–Fock's levels, and its rate at kT = 3 eV is 13% above theirs."}, "in_ωB97M-V": {"dipole_moment_D": 4.13, "mean_polarisability_Å³": 11.9}, "atoms_in_ωB97X-D3(BJ)_Å": "Co 0.000 0.000 0.000; Si 0.692 1.721 1.513; H 2.043 2.291 1.210; H -0.214 2.913 1.547; H 0.786 1.285 2.943; C -0.526 -1.339 -1.189; O -0.840 -2.150 -1.914", "notes_on_the_results": {"doubts": ["In ωB97M-V, Co(SiH3)(CO)⁺ at the neutral's structure is a mixture of spins (⟨S²⟩ is 1.63, against 0.75 for a pure doublet), and no energy is corrected for that."]}, "run_times": ["ωB97X-D3(BJ) relaxations of a neutral species, with its vibrations, and its single points in four functionals and with spin–orbit coupling, and its ions at that structure, its Hartree–Fock orbitals and its dipole in small fields, in PySCF (7 atoms): 1,587 s on 4 vCPUs (AMD EPYC).", "ωB97X-D3(BJ) single points of a neutral and its cation, with the neutral's Hartree–Fock orbitals and G0W0 levels, in PySCF (7 atoms): 92 s on 4 vCPUs (AMD EPYC)."]}